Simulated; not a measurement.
{"material": "amorphous SiO₂/largely crystalline HfO₂ with an oxide layer of 75% Mg and 25% Ca", "family": "dipole layers between amorphous silica and largely crystalline hafnia", "design": {"dopant": "Mg", "codopant": "Ca", "share": 25}, "added_cations_1e14_per_cm2": {"Ca": 1.81, "Mg": 5.44}, "method": "Learned potentials made this structure. NEP89 quenched the two films, and PET-MAD relaxed them, and then, with every mass set to 25 u, melted the middle of the stack at 5000 K, held it at 3200 K for 4.5 ps, cooled it to 1400 K in 9 ps and then to 100 K, and relaxed it. r²SCAN at 500 eV (PAW, Γ point, dipole correction) then relaxed it for up to 12 steps, towards 0.12 eV/Å. Atoms tagged 0 stayed where the potentials put them, and those tagged 2 moved as one body. The undoped stacks' and crystalline oxides' values were calculated beforehand in the DFT code, with the same PAW files. A threshold shift is the vacuum step of a blank, which is the same stack with a layer of HfO₂, less this stack's.", "check_against_measurements": "This method missed its check: for six elements, differences between mean shifts were 0.32 V off, where 0.25 was allowed and predicting no change gives 0.44. That supports a large change's direction, and not its size. The other quantities are unchecked. No measured shift was compared for Ca.", "limits": "There is no silicon channel, gate metal or fixed charge, and the layer was put at the interface by hand. The potentials have no explicit long-range electrostatics. PET-MAD's energies favour large dipoles more than r²SCAN's do, so it probably exaggerates differences between layers. The slab's free faces can set its gap. The melt's height is fixed by an assumed volume for each oxide, which the added thickness mostly repeats.", "note": "This is one small glass. Its step scatters from glass to glass by 0.6 to 1.2 V, depending on the layer, so only the mean of many is a prediction. A state's shares are as the DFT code divides it among the atoms, and another division would give other shares.", "zero_of_the_shifts": "The blank only adds HfO₂ to HfO₂, which should shift nothing, yet its vacuum step lies 0.26 ± 0.05 V from that of the stack with no layer, for an unknown cause. So the zero of these shifts is unsure by about that much, and those from the blank were mostly more negative than the measured ones.", "threshold_shift_of_all_cells_V": {"mean": -0.391, "standard_error": 0.074, "cells": 128, "mean_from_the_stack_with_no_layer": -0.126}, "r2SCAN": {"vacuum_step_hafnia_less_silica_eV": -0.122, "slab_gap_eV": 3.999, "highest_filled_state_shares": {"O": 0.94, "Si": 0.01, "Hf": 0.03, "Mg": 0.01, "Ca": 0.0}, "lowest_empty_state_shares": {"O": 0.68, "Si": 0.18, "Hf": 0.03, "Mg": 0.1, "Ca": 0.02}, "threshold_shift_V": -1.574, "largest_force_left_eV_per_angstrom": 0.096, "dopants": {"Ca": {"effective_coordination_number": 5.09, "oxygen_bond_angstrom": 2.32, "share_of_its_oxygens_on_Si": 0.38, "share_of_its_oxygens_on_Hf": 0.77}, "Mg": {"effective_coordination_number": 3.92, "oxygen_bond_angstrom": 2.016, "share_of_its_oxygens_on_Si": 0.3, "share_of_its_oxygens_on_Hf": 0.8}}, "Si_O_Si_bridges": 44, "oxygens_on_one_Si": 8, "O_O_bonds": 0}, "structure_from_the_learned_potentials": {"cell_angstrom": [10.5, 10.5, 28.0], "elements": "O O O O O Si Si O O O O O O O Si O O Si O O O Si Si Si Si O O Si O O O Si O Si O O O O O O O Si O O O Si O Si O O Si Si O O Si O Si O O Si Si O O O Si O Si O O Si O Si O O O O Hf Hf O Hf Hf O O O O O O O O Hf O O Hf Hf O Hf O Hf Hf O O O Hf O Hf Hf O Hf O Hf O O O O Hf O Hf Hf O Hf O Hf O Hf O O O O O O O O O O O O O O O Hf Hf Hf O O O Mg Mg Mg Ca Mg O O O Ca O Mg O O Mg O", "tags": "0001000011000001111000010111010011111001001001101011111011010011100111102112122122111112222121222111112112221121221212221112111222121122212121121111111111111111", "positions_angstrom": [[8.595, 2.858, 5.128], [7.49, 2.323, 7.438], [4.572, 2.184, 7.722], [4.346, 6.428, 11.664], [8.938, 7.068, 8.379], [7.246, 3.088, 6.029], [4.482, 1.883, 6.133], [7.182, 4.684, 6.311], [7.755, 3.03, 11.533], [5.344, 10.278, 8.899], [0.291, 10.341, 7.792], [3.583, 8.041, 5.676], [9.866, 8.601, 6.086], [5.073, 6.066, 6.24], [10.054, 2.414, 5.73], [10.014, 4.533, 11.402], [1.869, 5.402, 11.995], [4.83, 1.351, 9.072], [8.41, 2.792, 15.358], [5.875, 2.416, 5.449], [7.478, 7.368, 6.277], [3.532, 6.531, 6.28], [8.811, 2.454, 8.36], [4.299, 8.042, 11.942], [6.568, 6.095, 6.814], [8.753, 3.78, 9.238], [3.385, 0.807, 9.717], [4.315, 2.542, 13.287], [2.935, 6.519, 7.8], [3.351, 4.774, 9.895], [10.207, 0.818, 5.392], [3.209, 9.513, 6.263], [3.89, 3.905, 12.45], [10.06, 8.772, 11.643], [0.651, 9.436, 12.623], [3.488, 8.212, 13.344], [8.996, 1.154, 9.291], [2.65, 5.409, 5.466], [6.499, 6.269, 8.435], [5.807, 2.192, 10.033], [4.184, 0.282, 5.888], [2.167, 3.931, 6.007], [1.005, 5.768, 9.523], [8.343, 9.506, 7.905], [10.048, 2.59, 7.34], [7.662, 6.815, 9.425], [3.064, 1.526, 13.46], [9.527, 10.202, 8.802], [7.859, 5.712, 10.615], [0.786, 3.398, 5.304], [3.423, 5.118, 11.482], [9.356, 1.449, 15.197], [9.99, 9.432, 10.154], [3.702, 8.729, 10.554], [0.539, 5.76, 11.079], [2.064, 4.099, 7.641], [3.814, 9.752, 9.284], [2.162, 5.74, 15.36], [1.741, 9.798, 5.668], [8.541, 4.235, 10.759], [8.673, 8.107, 7.11], [3.147, 9.31, 7.866], [10.48, 7.2, 11.486], [5.797, 8.644, 12.24], [7.158, 9.137, 11.473], [3.262, 2.797, 5.602], [2.335, 5.307, 8.712], [7.22, 8.214, 10.126], [7.142, 0.265, 11.29], [6.647, 1.817, 11.377], [8.541, 8.801, 12.273], [0.245, 10.005, 6.202], [3.909, 2.782, 22.806], [2.456, 3.005, 18.851], [5.108, 2.875, 19.286], [1.467, 2.781, 22.866], [8.963, 0.646, 18.682], [2.616, 4.531, 22.441], [9.117, 8.03, 20.852], [0.869, 9.747, 16.9], [0.028, 6.28, 21.342], [9.157, 9.786, 22.802], [2.531, 5.901, 18.226], [10.336, 6.431, 19.186], [2.203, 0.739, 17.487], [4.729, 9.58, 18.937], [7.125, 8.234, 16.989], [9.157, 2.785, 22.804], [6.715, 2.783, 22.859], [2.615, 1.03, 22.44], [6.396, 1.033, 21.041], [1.89, 8.259, 17.731], [7.862, 4.532, 22.433], [3.905, 4.421, 18.817], [1.467, 9.779, 22.865], [0.03, 2.782, 21.336], [9.119, 1.039, 20.848], [1.056, 2.643, 17.538], [3.461, 1.054, 15.74], [9.307, 6.531, 16.862], [2.274, 2.907, 15.92], [4.737, 1.286, 17.243], [2.616, 8.029, 22.442], [7.652, 9.669, 19.184], [0.997, 6.423, 16.832], [5.278, 6.283, 21.332], [6.392, 4.533, 21.042], [7.863, 8.032, 22.434], [7.659, 6.378, 18.967], [8.678, 4.894, 15.612], [3.869, 1.033, 20.854], [9.421, 9.36, 17.264], [6.716, 6.283, 22.858], [3.909, 9.785, 22.812], [8.781, 8.025, 18.716], [3.867, 8.037, 20.855], [3.642, 7.734, 18.632], [7.866, 1.033, 22.432], [1.144, 1.032, 21.05], [0.031, 9.78, 21.335], [4.914, 4.67, 17.062], [9.169, 4.82, 18.728], [9.883, 5.339, 14.227], [5.278, 2.782, 21.333], [0.077, 4.416, 17.074], [7.667, 4.365, 17.518], [9.985, 2.747, 19.068], [1.142, 4.533, 21.055], [1.469, 6.28, 22.872], [3.912, 6.283, 22.808], [0.003, 9.9, 19.24], [6.717, 9.783, 22.86], [4.998, 6.261, 19.196], [0.453, 8.089, 15.573], [9.114, 4.539, 20.849], [3.865, 4.537, 20.852], [9.157, 6.282, 22.813], [7.389, 0.99, 17.455], [1.144, 8.027, 21.053], [6.052, 10.007, 17.437], [5.278, 9.784, 21.336], [6.36, 6.244, 17.323], [5.629, 1.898, 12.615], [6.394, 8.034, 21.043], [4.944, 10.024, 15.599], [3.706, 1.313, 18.906], [8.812, 8.591, 15.617], [3.577, 4.419, 15.704], [6.32, 2.79, 16.666], [1.287, 0.611, 13.486], [1.984, 10.153, 15.125], [10.162, 1.251, 16.766], [4.661, 2.891, 14.836], [1.033, 4.032, 14.013], [6.946, 5.847, 15.421], [1.605, 8.379, 14.044], [8.805, 10.483, 14.883], [4.626, 7.502, 16.889], [4.528, 8.262, 15.083], [0.059, 1.91, 14.175]]}, "structure_after_r2SCAN": {"cell_angstrom": [10.5, 10.5, 28.0], "elements": "O O O O O Si Si O O O O O O O Si O O Si O O O Si Si Si Si O O Si O O O Si O Si O O O O O O O Si O O O Si O Si O O Si Si O O Si O Si O O Si Si O O O Si O Si O O Si O Si O O O O Hf Hf O Hf Hf O O O O O O O O Hf O O Hf Hf O Hf O Hf Hf O O O Hf O Hf Hf O Hf O Hf O O O O Hf O Hf Hf O Hf O Hf O Hf O O O O O O O O O O O O O O O Hf Hf Hf O O O Mg Mg Mg Ca Mg O O O Ca O Mg O O Mg O", "tags": "0001000011000001111000010111010011111001001001101011111011010011100111102112122122111112222121222111112112221121221212221112111222121122212121121111111111111111", "positions_angstrom": [[8.595, 2.858, 5.128], [7.49, 2.323, 7.438], [4.572, 2.184, 7.722], [4.388, 6.522, 11.629], [8.938, 7.068, 8.379], [7.246, 3.088, 6.029], [4.482, 1.883, 6.133], [7.182, 4.684, 6.311], [7.819, 3.023, 11.53], [5.391, 10.296, 8.812], [0.291, 10.341, 7.792], [3.583, 8.041, 5.676], [9.866, 8.601, 6.086], [5.073, 6.066, 6.24], [10.054, 2.414, 5.73], [10.068, 4.542, 11.383], [1.916, 5.472, 11.914], [4.901, 1.364, 9.06], [8.349, 3.316, 14.921], [5.875, 2.416, 5.449], [7.478, 7.368, 6.277], [3.532, 6.531, 6.28], [8.811, 2.454, 8.36], [4.345, 8.128, 11.907], [6.568, 6.095, 6.814], [8.782, 3.782, 9.233], [3.464, 0.824, 9.712], [4.307, 2.664, 13.108], [2.935, 6.519, 7.8], [3.408, 4.849, 9.826], [10.207, 0.818, 5.392], [3.209, 9.513, 6.263], [4.045, 3.988, 12.204], [10.096, 8.787, 11.63], [0.71, 9.476, 12.537], [3.535, 8.392, 13.26], [9.002, 1.156, 9.28], [2.65, 5.409, 5.466], [6.499, 6.269, 8.435], [5.905, 2.191, 9.995], [4.184, 0.282, 5.888], [2.167, 3.931, 6.007], [0.986, 5.745, 9.472], [8.343, 9.506, 7.905], [10.048, 2.59, 7.34], [7.668, 6.812, 9.432], [3.02, 1.695, 13.218], [9.527, 10.202, 8.802], [7.886, 5.703, 10.605], [0.786, 3.398, 5.304], [3.475, 5.224, 11.394], [9.171, 1.885, 14.806], [9.966, 9.444, 10.144], [3.798, 8.762, 10.491], [0.557, 5.796, 11.032], [2.064, 4.099, 7.641], [3.872, 9.782, 9.241], [1.911, 6.375, 15.018], [1.741, 9.798, 5.668], [8.581, 4.236, 10.759], [8.673, 8.107, 7.11], [3.147, 9.31, 7.866], [10.486, 7.234, 11.366], [5.855, 8.694, 12.279], [7.216, 9.153, 11.489], [3.262, 2.797, 5.602], [2.335, 5.307, 8.712], [7.24, 8.205, 10.154], [7.185, 0.267, 11.266], [6.7, 1.822, 11.377], [8.588, 8.816, 12.306], [0.245, 10.005, 6.202], [3.7, 3.303, 22.408], [2.223, 3.535, 18.48], [4.91, 3.41, 18.872], [1.259, 3.302, 22.469], [8.759, 1.184, 18.301], [2.408, 5.052, 22.043], [8.908, 8.551, 20.454], [0.652, 10.218, 16.657], [-0.18, 6.801, 20.944], [8.949, 10.307, 22.405], [2.308, 6.393, 17.881], [10.114, 6.935, 18.758], [1.982, 1.256, 17.185], [4.562, 10.03, 18.601], [6.876, 8.732, 16.56], [8.948, 3.306, 22.407], [6.507, 3.304, 22.462], [2.407, 1.551, 22.042], [6.188, 1.554, 20.644], [1.663, 8.752, 17.5], [7.654, 5.053, 22.036], [3.67, 4.943, 18.435], [1.258, 10.3, 22.467], [-0.179, 3.303, 20.938], [8.911, 1.56, 20.451], [0.845, 3.13, 17.162], [3.302, 1.402, 15.472], [9.023, 6.975, 16.506], [2.044, 3.407, 15.533], [4.549, 1.694, 16.989], [2.407, 8.55, 22.044], [7.42, 10.189, 18.8], [0.735, 6.925, 16.59], [5.069, 6.804, 20.934], [6.184, 5.054, 20.645], [7.655, 8.553, 22.036], [7.418, 6.878, 18.597], [8.373, 5.448, 15.178], [3.66, 1.554, 20.457], [9.163, 9.865, 16.914], [6.508, 6.804, 22.46], [3.701, 10.306, 22.414], [8.519, 8.524, 18.344], [3.659, 8.558, 20.458], [3.45, 8.247, 18.27], [7.657, 1.554, 22.034], [0.936, 1.553, 20.653], [-0.177, 10.301, 20.938], [4.661, 5.176, 16.653], [8.927, 5.318, 18.308], [9.632, 5.845, 13.836], [5.07, 3.303, 20.936], [-0.119, 4.916, 16.695], [7.421, 4.893, 17.084], [9.752, 3.252, 18.656], [0.934, 5.054, 20.657], [1.26, 6.801, 22.475], [3.703, 6.804, 22.411], [-0.174, 10.462, 18.834], [6.508, 10.304, 22.462], [4.799, 6.752, 18.806], [0.204, 8.564, 15.362], [8.905, 5.06, 20.452], [3.656, 5.058, 20.454], [8.949, 6.803, 22.416], [7.22, 1.546, 17.092], [0.936, 8.548, 20.656], [5.895, 10.538, 17.146], [5.069, 10.304, 20.939], [6.108, 6.74, 16.968], [5.644, 1.928, 12.575], [6.185, 8.555, 20.646], [4.839, 10.489, 15.282], [3.441, 1.866, 18.563], [8.629, 9.112, 15.224], [3.314, 4.94, 15.302], [6.048, 3.279, 16.427], [1.214, 0.771, 13.259], [1.891, 10.466, 14.942], [9.969, 1.718, 16.368], [4.51, 3.165, 14.63], [0.649, 4.326, 13.835], [6.645, 6.448, 14.988], [1.686, 8.42, 14.067], [8.479, 10.979, 14.499], [4.406, 7.973, 16.536], [4.875, 8.662, 14.758], [-0.064, 2.144, 13.783]]}, "run_times": ["melt and quench of 2 cells with the learned potential PET-MAD, 64 runs (160 atoms): 2,763 to 6,867 s each on 4 vCPUs (AMD EPYC).", "r²SCAN relaxation, 128 runs (160 atoms): 96 to 1,149 s each on 16 vCPUs (AMD EPYC, Intel Xeon).", "HSE06 single point, 4 runs (160 atoms): 396 to 776 s each on 16 vCPUs (AMD EPYC, Intel Xeon)."]}